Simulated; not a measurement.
{"material": "amorphous B₁O₀.₆N₀.₆ on 4H-SiC", "family": "amorphous insulators on GaN and silicon carbide", "design": {"channel": "4H-SiC", "host": "B", "guest": null, "share": 0.4, "nitrogen": 0.5}, "what": "one cell of amorphous B₁O₀.₆N₀.₆", "formula": "B65N39O39", "method": "Quenched from the melt with the learned potential PET-MAD, which also gave the vibrations, and relaxed with its cell in r²SCAN (our DFT code). The gap with vibrations is from one snapshot, so its difference from the gap at rest is noisy. A gap is at Γ. It passes over one filled level for every 20 anions, and up to as many empty ones that are spread over fewer than ten atoms. The optical permittivity is from r²SCAN in VASP.", "check_against_measurements": {"summary": "Barriers for holes were compared with 18 photoemission values from three groups, mostly of simple oxides on GaN. A change of insulator within one group's values was 0.63 eV off, against 1.03 eV for predicting no change, but among the metal oxides alone it was hardly better than predicting no change. Barriers for electrons failed the same check (1.6 eV off, no better than no change), and oxynitrides, the interface's own dipole and the other properties are unchecked.", "properties": {"barrier for holes": {"bar": "missed, with an error in a change of 0.63 eV, where 0.5 was allowed and predicting no change gives 1.03", "least_change_taken_as_resolved": "0.65 eV"}}, "failed": {"barrier for electrons": "an error in a change of 1.63 eV, against a bar of 0.50 and 1.60 for predicting no change"}}, "known_limit": "Against 12 measured cases on GaN and SiC, ten of this method's conduction edges were within about 0.8 eV, as often high as low. MgO's was about 3 eV too low, and that of an oxide of Al and Ti 1.5 eV too high. So a change in the barrier for electrons between insulators was no better than predicting none.", "caveats": ["By our own rule, a cell is partly crystallised if its cations' strongest Bragg peak is over half a perfect crystal's. Glassy ones have 0.15 to 0.4 of it, and some lie between.", "The hybrid's gaps of these glasses can miss those of real films by about 2 eV either way. Silica's is 9.9 eV against a measured 8.9 (Afanas'ev and Stesmans, 2000), and MgO's barriers on GaN are 2.3 eV for holes and 0.1 for electrons, against a measured 1.2 and 2.8 (Supardan and colleagues, 2019)."], "quench_ps": 14.4, "partly_crystallised": false, "density_g_cm3": 1.755, "optical_permittivity_zz": 2.563, "gap_ev": {"r2scan": 4.567, "hse06": 5.436, "dielectric_dependent_pbe0": 7.486, "dielectric_dependent_pbe0_with_vibrations": 7.165}, "cations": {"B": {"anions_around": 2.908, "median_bond_angstrom": 1.414}}, "largest_force_left_ev_angstrom": 0.036, "structure_from_learned_potential": {"lattice_angstrom": [[12.083, 0.0, 0.0], [0.0, 12.083, 0.0], [0.0, 0.0, 12.083]], "sites_fractional": [["N", 0.3374, 0.2592, 0.6295], ["B", 0.0248, 0.7541, 0.1947], ["O", 0.6441, 0.9834, 0.2095], ["N", 0.2017, 0.6543, 0.9816], ["O", 0.4986, 0.7449, 0.9265], ["O", 0.7047, 0.7933, 0.6676], ["N", 0.8278, 0.9061, 0.5368], ["B", 0.2433, 0.3014, 0.6738], ["N", 0.3101, 0.9573, 0.8175], ["O", 0.8124, 0.6504, 0.7463], ["O", 0.2122, 0.5253, 0.1394], ["O", 0.7645, 0.3062, 0.7716], ["O", 0.4622, 0.7051, 0.2777], ["B", 0.8143, 0.8823, 0.016], ["N", 0.3888, 0.9496, 0.3677], ["O", 0.6345, 0.2692, 0.3679], ["B", 0.8517, 0.3216, 0.6993], ["O", 0.2011, 0.0026, 0.4301], ["B", 0.3284, 0.2622, 0.9058], ["N", 0.8489, 0.5742, 0.3476], ["O", 0.6556, 0.6171, 0.3728], ["B", 0.1784, 0.8608, 0.2092], ["B", 0.2922, 0.0633, 0.8741], ["N", 0.439, 0.5698, 0.4312], ["O", 0.883, 0.4321, 0.0846], ["B", 0.3727, 0.477, 0.3937], ["B", 0.6888, 0.2403, 0.2717], ["B", 0.2168, 0.4459, 0.5001], ["B", 0.6622, 0.6069, 0.4849], ["B", 0.7508, 0.4621, 0.6042], ["N", 0.2391, 0.0597, 0.9806], ["B", 0.4711, 0.6336, 0.5253], ["B", 0.0194, 0.7315, 0.7597], ["B", 0.6746, 0.3732, 0.7579], ["O", 0.9804, 0.8459, 0.2467], ["N", 0.8598, 0.5527, 0.9316], ["N", 0.3231, 0.3934, 0.4656], ["O", 0.1314, 0.3107, 0.2578], ["B", 0.4418, 0.0405, 0.3561], ["N", 0.0028, 0.0641, 0.746], ["N", 0.9123, 0.8951, 0.9642], ["B", 0.195, 0.1152, 0.4259], ["B", 0.1595, 0.5622, 0.0471], ["B", 0.534, 0.2312, 0.401], ["B", 0.381, 0.3077, 0.5286], ["B", 0.0166, 0.9559, 0.7011], ["B", 0.3813, 0.4591, 0.9588], ["O", 0.4086, 0.0697, 0.676], ["O", 0.5799, 0.6453, 0.5522], ["N", 0.5951, 0.3835, 0.8501], ["O", 0.9657, 0.6564, 0.1998], ["B", 0.1833, 0.7586, 0.0362], ["B", 0.9525, 0.5876, 0.2885], ["O", 0.7443, 0.1447, 0.26], ["B", 0.9243, 0.9713, 0.5299], ["B", 0.9682, 0.8763, 0.8762], ["B", 0.6382, 0.8907, 0.1404], ["O", 0.0296, 0.6778, 0.6616], ["B", 0.0401, 0.4949, 0.4383], ["N", 0.9688, 0.5521, 0.5151], ["N", 0.1769, 0.9648, 0.1506], ["B", 0.2328, 0.2641, 0.2785], ["B", 0.097, 0.2685, 0.1581], ["B", 0.6385, 0.4151, 0.9454], ["O", 0.6609, 0.4448, 0.6727], ["O", 0.4939, 0.7889, 0.7332], ["O", 0.3584, 0.8839, 0.6356], ["B", 0.9878, 0.1686, 0.735], ["O", 0.0406, 0.5287, 0.3293], ["O", 0.0451, 0.3338, 0.0855], ["N", 0.1064, 0.1766, 0.4747], ["O", 0.701, 0.5138, 0.2176], ["B", 0.2184, 0.1583, 0.0411], ["B", 0.215, 0.9604, 0.0376], ["B", 0.8132, 0.4837, 0.0114], ["B", 0.4089, 0.788, 0.6589], ["N", 0.2161, 0.5548, 0.5463], ["O", 0.0146, 0.4821, 0.7038], ["B", 0.5373, 0.737, 0.8209], ["B", 0.8701, 0.6266, 0.8391], ["O", 0.2981, 0.7462, 0.833], ["B", 0.491, 0.7326, 0.1718], ["N", 0.4757, 0.1475, 0.3307], ["B", 0.3941, 0.1792, 0.7223], ["B", 0.3371, 0.3181, 0.1017], ["B", 0.0479, 0.371, 0.7125], ["B", 0.2922, 0.6253, 0.5703], ["O", 0.0173, 0.9394, 0.5895], ["N", 0.3263, 0.1696, 0.8309], ["N", 0.1104, 0.4004, 0.4699], ["N", 0.3639, 0.5127, 0.2752], ["B", 0.4868, 0.3295, 0.8222], ["B", 0.0672, 0.2916, 0.4596], ["B", 0.4258, 0.6079, 0.3177], ["B", 0.2788, 0.8538, 0.8735], ["O", 0.2218, 0.8489, 0.3118], ["N", 0.2851, 0.2538, 0.0167], ["N", 0.3354, 0.2785, 0.2157], ["B", 0.8612, 0.564, 0.4672], ["B", 0.2727, 0.9344, 0.3717], ["O", 0.0099, 0.0446, 0.2363], ["O", 0.9213, 0.0679, 0.4699], ["B", 0.7408, 0.0325, 0.2421], ["N", 0.7588, 0.5539, 0.5312], ["B", 0.7697, 0.8479, 0.6012], ["N", 0.1578, 0.3437, 0.7188], ["N", 0.3735, 0.4303, 0.075], ["B", 0.6933, 0.4221, 0.1549], ["B", 0.2911, 0.6539, 0.9033], ["O", 0.4962, 0.243, 0.7528], ["N", 0.3851, 0.6875, 0.5921], ["N", 0.1332, 0.7657, 0.1461], ["N", 0.1335, 0.16, 0.1251], ["O", 0.485, 0.2755, 0.4909], ["B", 0.1057, 0.056, 0.1755], ["N", 0.3905, 0.3636, 0.8817], ["B", 0.7365, 0.5691, 0.3095], ["N", 0.0188, 0.854, 0.7755], ["O", 0.837, 0.3891, 0.6109], ["B", 0.9799, 0.5822, 0.9406], ["B", 0.9419, 0.9533, 0.2463], ["N", 0.2291, 0.8561, 0.9832], ["N", 0.2658, 0.1787, 0.3538], ["N", 0.9622, 0.2811, 0.7228], ["B", 0.3196, 0.4955, 0.1653], ["B", 0.9877, 0.1568, 0.4637], ["B", 0.4534, 0.6576, 0.9813], ["N", 0.982, 0.6676, 0.8565], ["O", 0.9533, 0.2665, 0.4456], ["O", 0.6342, 0.6783, 0.8106], ["O", 0.6889, 0.3155, 0.185], ["O", 0.4567, 0.6553, 0.0936], ["O", 0.5444, 0.8269, 0.151], ["N", 0.3858, 0.5764, 0.9184], ["B", 0.9953, 0.4304, 0.0667], ["N", 0.0509, 0.5235, 0.0149], ["B", 0.7145, 0.7057, 0.7393], ["B", 0.009, 0.5678, 0.6299], ["B", 0.3622, 0.9734, 0.7088], ["N", 0.6969, 0.4494, 0.032], ["B", 0.3695, 0.1946, 0.2954], ["N", 0.7213, 0.8683, 0.0632], ["O", 0.8316, 0.9678, 0.2584]]}, "structure_after_r2scan": {"lattice_angstrom": [[13.04, -0.176, -0.147], [-0.176, 11.407, 0.014], [-0.147, 0.014, 11.918]], "sites_fractional": [["N", 0.3287, 0.27, 0.6189], ["B", 0.0035, 0.7499, 0.1636], ["O", 0.6643, 0.9956, 0.2189], ["N", 0.1867, 0.6381, 0.9524], ["O", 0.4882, 0.7707, 0.925], ["O", 0.7113, 0.8138, 0.6866], ["N", 0.8488, 0.8916, 0.5515], ["B", 0.2342, 0.2901, 0.6611], ["N", 0.2958, 0.9637, 0.8007], ["O", 0.7974, 0.6621, 0.7791], ["O", 0.2137, 0.5279, 0.1255], ["O", 0.7728, 0.3044, 0.7882], ["O", 0.4959, 0.7025, 0.277], ["B", 0.7923, 0.8688, 0.0241], ["N", 0.3545, 0.9151, 0.3469], ["O", 0.6166, 0.2285, 0.3877], ["B", 0.8633, 0.3487, 0.7429], ["O", 0.1825, 0.9891, 0.3896], ["B", 0.3513, 0.2668, 0.9143], ["N", 0.8484, 0.584, 0.3537], ["O", 0.6649, 0.5995, 0.3757], ["B", 0.1453, 0.8505, 0.1741], ["B", 0.285, 0.0729, 0.8627], ["N", 0.4547, 0.5511, 0.424], ["O", 0.888, 0.4073, 0.0984], ["B", 0.3663, 0.4847, 0.3794], ["B", 0.681, 0.2296, 0.2989], ["B", 0.2138, 0.4514, 0.4725], ["B", 0.6728, 0.5997, 0.4896], ["B", 0.7667, 0.4865, 0.6339], ["N", 0.2294, 0.0706, 0.9657], ["B", 0.4885, 0.6178, 0.521], ["B", 0.0063, 0.7241, 0.7695], ["B", 0.6853, 0.3657, 0.7651], ["O", 0.9817, 0.8536, 0.2201], ["N", 0.8634, 0.5215, 0.9357], ["N", 0.3059, 0.3827, 0.4265], ["O", 0.1856, 0.3425, 0.2619], ["B", 0.4172, 0.0041, 0.3478], ["N", 0.986, 0.0659, 0.7734], ["N", 0.8811, 0.8754, 0.9694], ["B", 0.1935, 0.1089, 0.4007], ["B", 0.1522, 0.5509, 0.0352], ["B", 0.515, 0.2032, 0.4015], ["B", 0.3659, 0.2994, 0.5098], ["B", 0.0063, 0.9574, 0.7226], ["B", 0.39, 0.4716, 0.9672], ["O", 0.4035, 0.0768, 0.6685], ["O", 0.5904, 0.6318, 0.5514], ["N", 0.6059, 0.3727, 0.8512], ["O", 0.9409, 0.6537, 0.1861], ["B", 0.1566, 0.7483, 0.0001], ["B", 0.9388, 0.5934, 0.2857], ["O", 0.7602, 0.1554, 0.2897], ["B", 0.9395, 0.9606, 0.5377], ["B", 0.9436, 0.8685, 0.8887], ["B", 0.6383, 0.9017, 0.149], ["O", 0.0195, 0.6817, 0.6653], ["B", 0.0336, 0.5007, 0.4346], ["N", 0.9664, 0.5473, 0.5166], ["N", 0.1494, 0.9634, 0.1211], ["B", 0.2742, 0.3005, 0.3158], ["B", 0.1314, 0.2855, 0.1811], ["B", 0.6506, 0.3935, 0.9516], ["O", 0.6764, 0.4377, 0.6745], ["O", 0.5033, 0.7935, 0.7269], ["O", 0.3638, 0.8771, 0.6312], ["B", 0.9768, 0.1768, 0.7657], ["O", 0.025, 0.54, 0.3255], ["O", 0.0407, 0.3319, 0.1492], ["N", 0.11, 0.1731, 0.4449], ["O", 0.7232, 0.5191, 0.21], ["B", 0.2355, 0.166, 0.0445], ["B", 0.1913, 0.9637, 0.0117], ["B", 0.822, 0.4534, 0.0215], ["B", 0.4229, 0.7852, 0.6524], ["N", 0.2389, 0.5611, 0.5202], ["O", 0.0539, 0.4813, 0.694], ["B", 0.5385, 0.7581, 0.8274], ["B", 0.864, 0.6145, 0.8535], ["O", 0.2911, 0.7448, 0.8178], ["B", 0.4876, 0.7567, 0.1745], ["N", 0.4625, 0.113, 0.3303], ["B", 0.391, 0.1914, 0.7167], ["B", 0.3599, 0.3234, 0.1186], ["B", 0.0565, 0.3627, 0.7131], ["B", 0.3153, 0.6261, 0.5539], ["O", 0.0227, 0.9482, 0.6103], ["N", 0.3332, 0.1815, 0.8276], ["N", 0.1098, 0.4101, 0.459], ["N", 0.3527, 0.5413, 0.2712], ["B", 0.495, 0.3392, 0.821], ["B", 0.0717, 0.292, 0.4546], ["B", 0.4417, 0.6086, 0.3137], ["B", 0.2619, 0.8547, 0.8531], ["O", 0.1954, 0.8261, 0.2716], ["N", 0.3177, 0.2502, 0.0285], ["N", 0.3672, 0.2851, 0.2335], ["B", 0.8641, 0.5707, 0.4743], ["B", 0.2464, 0.9112, 0.3386], ["O", 0.0117, 0.0639, 0.2132], ["O", 0.9425, 0.047, 0.4576], ["B", 0.7588, 0.0431, 0.2483], ["N", 0.7699, 0.5655, 0.5417], ["B", 0.7834, 0.8509, 0.619], ["N", 0.1452, 0.3003, 0.7032], ["N", 0.377, 0.446, 0.0835], ["B", 0.699, 0.4137, 0.1652], ["B", 0.2818, 0.6501, 0.892], ["O", 0.4876, 0.2586, 0.7393], ["N", 0.4091, 0.6773, 0.5845], ["N", 0.0982, 0.7536, 0.1041], ["N", 0.1585, 0.1751, 0.1297], ["O", 0.4612, 0.2672, 0.476], ["B", 0.1043, 0.0681, 0.158], ["N", 0.4142, 0.3735, 0.8925], ["B", 0.7452, 0.5697, 0.312], ["N", 1.0, 0.8501, 0.7936], ["O", 0.8567, 0.4501, 0.6822], ["B", 0.9759, 0.5549, 0.9421], ["B", 0.947, 0.967, 0.2245], ["N", 0.2023, 0.8548, 0.954], ["N", 0.277, 0.1745, 0.3561], ["N", 0.9621, 0.2973, 0.7539], ["B", 0.3144, 0.5147, 0.1589], ["B", 0.0017, 0.1459, 0.4559], ["B", 0.4339, 0.6881, 0.9818], ["N", 0.972, 0.6466, 0.8588], ["O", 0.9662, 0.2612, 0.4662], ["O", 0.6339, 0.7096, 0.8369], ["O", 0.6691, 0.3159, 0.218], ["O", 0.4258, 0.6979, 0.0954], ["O", 0.5388, 0.8582, 0.1568], ["N", 0.3774, 0.5915, 0.9224], ["B", 0.9946, 0.4154, 0.0917], ["N", 0.0464, 0.5026, 0.02], ["B", 0.7125, 0.7273, 0.768], ["B", 0.0112, 0.5654, 0.6297], ["B", 0.3565, 0.9754, 0.6999], ["N", 0.7117, 0.4176, 0.0397], ["B", 0.3689, 0.1767, 0.2941], ["N", 0.7058, 0.8577, 0.0715], ["O", 0.8449, 0.9798, 0.2385]]}, "run_times": ["r²SCAN and HSE06 on the channel's crystal in our DFT code (8 atoms): 8 s on 16 vCPUs (Intel Xeon).", "melt, quench and vibrations of the glass with PET-MAD, 6 runs (143 atoms): 3,389 to 4,560 s each on 4 vCPUs (AMD EPYC).", "r²SCAN relaxation of the glass in our DFT code, 6 runs (143 atoms): 222 to 706 s each on 16 vCPUs (AMD EPYC).", "levels of the glass in our DFT code, once with HSE06 and twice with dielectric-dependent PBE0, 6 runs (143 atoms): 237 to 457 s each on 16 vCPUs (AMD EPYC, Intel Xeon).", "melt and quench of the insulator on the channel with PET-MAD, 10 runs (314 atoms): 1,373 to 3,285 s each on 16 vCPUs (AMD EPYC).", "r²SCAN relaxation of the stack in our DFT code, 10 runs (410 atoms): 186 to 609 s each on 16 vCPUs (Intel Xeon)."]}